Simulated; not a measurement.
{"fragment": "CHCHCHCHC", "formula": "C5H4", "face": "ZrSi₂(021)", "about": "Part of a network of reactions for the thermal atomic layer deposition of ZrSi2 on itself. The slab was cut from the crystal at rev-vdW-DF2's lattice (a = 3.698, b = 14.789, c = 3.674 Å), and is 8.9 Å thick, with its lowest 56% of atoms held and Si outermost. In rev-vdW-DF2 it had the lowest surface energy, by only 2.8%, of 36 endings of 9 low-index faces that aren't polar, each in its smallest cell, at chemical potentials midway between those of the film's equilibria with its two neighbouring solids. In rev-vdW-DF2's tests of this slab with Cl, CO and an adatom, a finer k-mesh than the energies' moved an energy of adsorption by up to 0.02 eV (1.3%), a wider cell (where the site was the same) by 0.03 eV (2.3%), and more held layers by 0.10 eV (7.1%), where the percentages are of those energies' mean size. By rev-vdW-DF2's static energies this ending would take up more Si even at the film's Si-poor limit, so a lone fragment here binds to a face that would probably be partly covered.", "method": "Plane-wave PAW DFT. rev-vdW-DF2 made the structures and vibrations, from starts that learned potentials proposed, and r²SCAN+rVV10, optB88-vdW and RPBE are single points on those structures. optB88-vdW is close kin to rev-vdW-DF2, so their agreement shows little, and RPBE has no dispersion, so it binds large fragments too weakly. A star marks what is adsorbed. Each fragment is alone in its cell on a clean face, where a film that grows is crowded and rough. Energies are electronic, with no zero-point energy unless they say so. The slab is Zr18Si36, with its lowest 30 atoms held, in a cell of 0.92 nm² by 25 Å, with a dipole correction. Its k-mesh is 2×2 shifted for structures and 3×3 for energies, which are extrapolated from a Gaussian smearing of 0.2 eV. Each energy had a search for lower electronic states. rev-vdW-DF2's also tested for a magnet, and the other methods have spin only where it found one. Free molecules and solids were relaxed in rev-vdW-DF2 too, in cells and meshes of their own, and each method has one cutoff for them and the slab. Atoms count as bonded within 1.22 times the sum of their covalent radii plus 0.1 Å, and hollows of different stacking aren't told apart. Wavenumbers are with the slab held still, so by the reduced mass the stretch of a bond to one of its atoms is too low, by up to about half where that atom is much the lighter.", "search": "The learned potential PET-MAD relaxed 112 starts, which were made by docking it at random sites. It then tried 96 changes to the lowest. Another learned potential relaxed 144 more starts. DFT relaxed 5 of the proposed structures.", "known_errors": ["Against 9 binding energies of H, O and small molecules on Ru, Rh and Ir, derived from measurements, the mean absolute error was 0.33 eV (29% of the mean size) in rev-vdW-DF2, 0.49 (43%) in r²SCAN+rVV10, 0.33 (29%) in optB88-vdW and 0.29 (25%) in RPBE. In rev-vdW-DF2, all of them were too strong. RPBE's error is mostly that of NH₃ and two alkanes, which it binds too weakly or not at all. In rev-vdW-DF2, 7 differences between them of over 0.2 eV (0.61 on average) were 25% off, and 100% had the right sign. So rev-vdW-DF2 missed our pass mark (0.2 eV and 25%, with differences under 50% off and 85% right in sign). Trends between faces are barely tested. No measured case had a halogen, a precursor or a large ligand, or was on Mo or a compound.", "A random 75 early fragments were searched again, about three times as hard and from another seed. In rev-vdW-DF2 that found a state over 0.1 eV lower (3% of a mean formation energy) in 6 of them, by at most 0.8 eV. The larger ones among them had had about 50 to 65 starts on PET-MAD, where later ones have 112."], "first_starts_that_became_something_else_on_PET-MAD": {"cyclo[CCHCHCHCH]*": 4, "cyclo[CCH(CHCH)CH]*": 3, "cyclo[CH(CHC)CHCH]*": 3, "CHCHCHCCH*": 2, "others": 1}, "formation_energy_eV": {"reaction": "5 CH4(g) → CHCHCHCHC* + 8 H2(g)", "rev-vdW-DF2": 5.39, "r²SCAN+rVV10": 6.04, "optB88-vdW": 5.32, "RPBE": 6.86, "range": "1.54 eV, 26% of their mean size (0.72 eV without RPBE)", "signs": "agree"}, "in_rev-vdW-DF2": {"bonded": "C to 2 Si and 2 Zr; C to 1 Si and 1 Zr; H to 1 Zr", "bonds_to_the_slab_Å": {"C1–Si(s)": [1.93, 1.95], "C1–Zr(s)": [2.47, 2.72], "C8–Si(s)": [1.86], "C8–Zr(s)": [2.59], "H9–Zr(s)": [2.23]}, "own_bonds_Å": {"C1–C2": 1.45, "C2–H3": 1.1, "C2–C4": 1.38, "C4–H5": 1.09, "C4–C6": 1.42, "C6–H7": 1.1, "C6–C8": 1.37, "C8–H9": 1.12}, "bader_charge_e": -2.43, "bader_charges_e": {"C1": -1.6, "C2": -0.01, "H3": 0.02, "C4": -0.01, "H5": 0.03, "C6": 0.01, "H7": 0.03, "C8": -0.89, "H9": -0.02}, "work_function_eV": {"clean": 4.95, "with_it": 4.25}, "d_band_centre_of_the_bonded_atoms_when_clean_eV": 1.3, "largest_move_of_a_slab_atom_Å": 0.21, "wavenumbers_cm-1": "66 134 160 245 287 339 422 492 556 606 665 758 849 909 943 964 1089 1231 1243 1344 1385 1470 1532 2742 2990 3022 3090", "poses_and_their_eV_above_it_on_the_structures_mesh": [["C to 2 Si and 2 Zr; C to 1 Si and 1 Zr; H to 1 Zr", 0.0], ["C to 2 Si and 2 Zr; C to 1 Zr; C to 1 Si and 1 Zr", 0.01], ["C to 1 Si and 2 Zr; C to 1 Zr; C to 1 Si (×2)", 0.07], ["C to 1 Si and 2 Zr; C to 1 Zr; C to 1 Si and 1 Zr", 0.12], ["C to 2 Si and 2 Zr; C to 1 Si and 1 Zr (×2); C to 1 Si", 0.19]], "structure_Å": "C1 0.00 0.00 0.45; C2 0.09 0.38 1.84; H3 1.00 0.06 2.37; C4 -0.81 1.09 2.61; H5 -0.52 1.29 3.65; C6 -2.11 1.48 2.21; H7 -2.79 1.83 2.99; C8 -2.60 1.35 0.93; H9 -3.72 1.38 0.91; Zr(s) -0.99 -1.83 -1.29; Zr(s) 1.12 1.34 -1.31; Si(s) -1.54 0.76 -0.48; Si(s) 1.45 -1.18 0.00; Zr(s) -3.87 2.41 -1.06"}, "run_times": ["a search for a fragment's poses with the learned potential PET-MAD (63 atoms): 374 s on 16 vCPUs (AMD EPYC).", "relaxations with a learned potential, and not DFT (63 atoms): 32 s on one shared H100.", "rev-vdW-DF2 relaxation of a slab, 6 runs (54 to 63 atoms): 18 to 110 s each on 16 vCPUs (AMD EPYC, Intel Xeon).", "rev-vdW-DF2 single point on a slab, with a search for lower electronic states, 4 runs (54 to 63 atoms): 11 to 336 s each on 16 vCPUs (AMD EPYC, Intel Xeon).", "r²SCAN+rVV10 single point on a slab, with a search for lower electronic states, 2 runs (54 to 63 atoms): 94 to 105 s each on 16 vCPUs (Intel Xeon).", "optB88-vdW single point on a slab, with a search for lower electronic states, 2 runs (54 to 63 atoms): 50 to 60 s each on 16 vCPUs (Intel Xeon).", "RPBE single point on a slab, with a search for lower electronic states, 2 runs (54 to 63 atoms): 16 to 17 s each on 16 vCPUs (AMD EPYC).", "rev-vdW-DF2 force constants of an adsorbate by finite differences in the DFT code, 2 runs (63 atoms): 169 to 296 s each on 16 vCPUs (AMD EPYC, Intel Xeon)."]}